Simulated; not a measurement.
{"formula": "Cd4Te3Se", "space_group": "P-43m", "property": "point defect", "of": {"defect": "N on Te's site"}, "method": {"name": "HSE06 supercell at one k-point, with the atoms held where r²SCAN+rVV10 left them after a search in PBEsol, and corrected for its size", "program": "VASP 6.6.1, with our DFT code for the band gap and the permittivities, and pydefect 0.10.1 for the correction", "known_error": "Only two deep acceptors' levels were checked, which were 0.06 and 0.13 eV deeper than measured."}, "notes": ["Charges from +1 to −1 were calculated, in a supercell of 48 atoms whose images lie 11.1 Å apart. There, at one mean-value k-point, away from Γ, VASP relaxed seven defect structures with PBEsol, and then, with r²SCAN+rVV10, the best at each charge that the defect held. A relaxation stops, often at its first step in the second functional, once it is predicted to gain under 4 meV more in the first or 8 meV in the second, and that gain is counted. One that runs out of steps may have up to 50 meV left. The size correction (after Kumagai and Oba) uses a static permittivity of 10.5.", "Only the nearest neighbours are listed, so longer bonds may be left out.", "A shallow level's depth isn't the hybrid's own, since the model takes its mass and permittivity from the study in r²SCAN.", "The remaining notes are on the crystal's structure and ground state.", "Without spin–orbit coupling, a narrow gap in r²SCAN+rVV10 of a compound of Sb, Te, Hg or Tl can be too wide as well as too narrow.", "With spin–orbit coupling a gap in r²SCAN+rVV10 is usually too narrow, so it needn't be nearer the real one than the gap without."], "caution": "Some of these results are doubtful; see the notes after them.", "structure": {"cell": {"a": 6.414}, "sites": [["Cd", "4e", 0.2409, 0.2409, 0.2409], ["Te", "3c", 0, 0.5, 0.5], ["Se", "1a", 0, 0, 0]], "relaxed_in": "r²SCAN+rVV10", "starting_structure": "an ordered model of a disordered alloy, made by putting other elements into a structure from the Materials Project or the Crystallography Open Database and relaxing it with the learned potential PET-OMat"}, "values": {"host_band_gap_eV": 1.44, "stable_charges": [0, -1], "transition_levels": [{"charges": "0/-1", "above_valence_band_eV": 0.08, "below_conduction_band_eV": 1.36, "kind": "shallow acceptor"}]}, "ground_state": {"method": "r²SCAN+rVV10", "program": "our DFT code", "energy_above_hull_meV_per_atom": 11, "magnetic_order": "none"}, "notes_on_the_results": {"notes": ["VASP then ran HSE06 on three of the defect's structures and on the perfect cell, with the atoms held. Those are the states that were stable in r²SCAN or might become so, and the hybrid hasn't tested any other charge. The valence-band top is the perfect cell's highest level, moved by r²SCAN's step from its k-point to the true top, and the gap of 1.4 eV is HSE06's by our DFT code. These values leave out spin–orbit coupling, which narrows the ground state's gap by 0.23 eV.", "As the Fermi level rises through the gap, the defect's charge goes from 0 to −1. (0/−1) is shallow: no deeper state of its hole was found, and a hydrogen-like model with a calculated band mass of 0.62 free-electron masses binds it by roughly 0.078 eV. No positive state was found to be stable in the gap.", "Counting from the valence-band top, the study from r²SCAN+rVV10's energies, in the same gap, has (0/−1) shallow, about 0.078 eV from the valence-band top by a hydrogen-like model.", "At a charge of −1, it has 4 Cd at 2.20 Å, where Te had 4 Cd at 2.81 Å.", "At a charge of +1 at least one starting structure didn't settle, or rearranged the whole cell, and is left out.", "Another form of this crystal is 3 meV per atom lower, so this one may be unstable to a distortion that this supercell can't hold."]}, "run_times": {"this_property": ["Our DFT code, r²SCAN single point, 2 runs (8 atoms): 7 s (32 k-points) and 11 s (128 k-points) on 4 vCPUs (AMD EPYC).", "Our DFT code, r²SCAN single point with band energies, 3 runs (8 atoms): from 4 s (32 k-points, bands at 2 k-points) to 10 s (5×5×5 k-mesh, bands at 4 k-points) on 4 vCPUs (AMD EPYC), summing to 21 s.", "Our DFT code, HSE06 single point (8 atoms, 54 k-points): 25 s on 16 vCPUs (AMD EPYC).", "Our DFT code, r²SCAN DFPT Γ-point phonons, permittivity and Born charges with their ground state (8 atoms, 5×5×5 k-mesh, 7×7×7 k-mesh for the density and further k-points of its own for the field's response): 68 s on 16 vCPUs (AMD EPYC).", "pydefect, finite-size charge corrections, 10 runs: 2 s each on 4 vCPUs, summing to 20 s.", "Its runs, timed or not, include those on the perfect crystal, and the semilocal search for the defect's structures."]}}